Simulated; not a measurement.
{"formula": "CdSc2Se4", "space_group": "Fd-3m", "property": "point defect", "of": {"defect": "interstitial Se"}, "method": {"name": "r²SCAN+rVV10 supercell at one k-point, searched from several starting structures in PBEsol, corrected for its size, and set against HSE06's band edges", "program": "VASP 6.6.1, with our DFT code for the band edges and the permittivity, and pydefect 0.10.1 for the correction"}, "notes": ["Charges from +2 to −2 were calculated, in a supercell of 56 atoms whose images lie 11.2 Å apart. There, at one mean-value k-point, away from Γ, VASP relaxed 16 defect structures with PBEsol, and then, with r²SCAN+rVV10, the best at each charge that the defect held. A relaxation stops, often at its first step in the second functional, once it is predicted to gain under 4 meV more in the first or 8 meV in the second, and that gain is counted. One that runs out of steps may have up to 50 meV left. The size correction (after Kumagai and Oba) uses a static permittivity of 15.5."], "caution": "Some of these results are doubtful; see the notes after them.", "structure": {"origin_choice": 2, "cell": {"a": 11.229}, "sites": [["Cd", "8a", 0.125, 0.125, 0.125], ["Sc", "16d", 0.5, 0.5, 0.5], ["Se", "32e", 0.2596, 0.2596, 0.2596]], "relaxed_in": "r²SCAN+rVV10", "starting_structure": "a calculated one from the Materials Project"}, "values": {"host_band_gap_eV": 1.36, "stable_charges": [1, 0], "transition_levels": [{"charges": "+1/0", "above_valence_band_eV": 0.21, "below_conduction_band_eV": 1.15}], "formation_energy_with_fermi_level_at_valence_band_top_eV": {"+2": 1.31, "+1": 1.08, "0": 1.29}, "formation_energy_with_fermi_level_in_mid_gap_eV": 1.29, "growth_for_these_energies": {"favours_the_defect": "most", "chemical_potentials_from_elements_at_0_K_eV": {"Se": 0.0}, "in_equilibrium_with": ["elemental Se"]}, "opposite_growth": {"chemical_potentials_from_elements_at_0_K_eV": {"Se": -1.47}, "in_equilibrium_with": ["elemental Cd", "solid Sc₂Se₃ from the Materials Project"], "adds_to_formation_energy_eV": 1.47}, "unpaired_electrons": {"+1": 1, "0": 0}, "capture_of_a_carrier": {"charge_before": 1, "captures": "electron", "zero_phonon_line_eV": 1.15, "relaxation_energy_eV": 0.24, "mean_phonon_energy_meV": 26, "huang_rhys_factor": 9.0, "classical_barrier_to_nonradiative_capture_eV": 0.89, "emission_peak_if_radiative_eV": 0.91, "emission_width_at_300_K_eV": 0.27}}, "ground_state": {"method": "r²SCAN+rVV10", "program": "our DFT code", "energy_above_hull_meV_per_atom": 0, "magnetic_order": "none"}, "notes_on_the_results": {"notes": ["Aligned by the mean electrostatic potential, HSE06's valence-band top lies 0.23 eV below r²SCAN+rVV10's, and its conduction-band bottom 0.27 eV above r²SCAN+rVV10's, whose gap is 0.86 eV with the supercell's settings. Unless it is said below, a deep level stays put while those edges move, so its depth changes by that edge's shift.", "At a charge of 0, it has 1 Se at 2.41 Å, 2 Sc at 2.63 to 2.76 Å and 1 Cd at 2.87 Å, and one Se atom has moved 1.3 Å away from it. At a charge of +1, with one unpaired electron and 43% of the atoms' spin on two Se, it has 1 Se at 2.37 Å and 2 Sc at 2.69 to 2.85 Å, and one Se atom has moved 1.3 Å away from it.", "At a charge of +2 it or the atoms near it can rearrange, but the best such structure that was found misses being stable by 0.23 eV where it comes nearest: it has 1 Se at 2.30 Å, and one Se atom has moved 1.0 Å away from it.", "At a charge of +1 the defect can capture an electron from the conduction-band bottom, which frees 1.15 eV. The atoms then move, by 2.2 amu^½ Å in mass-weighted distance, and give 0.24 eV to phonons, so the emission peaks at 0.91 eV. Of that relaxation, 0.10 eV is the correction for the cell's size, mostly for the ions' polarisation beyond it. The motion and its forces are only those within the cell. By the forces that set off that motion, the phonons' mean energy is 26 meV, and so the Huang–Rhys factor is 9.0. That makes the band 0.18 eV wide at half its height in the cold, and 0.27 eV at 300 K. The two states' parabolas cross 0.89 eV up, which is the classical barrier to capture without light. Any error in HSE06's gap passes into these energies. Stiff modes rule the phonons' mean energy, so the Huang–Rhys factor is a lower bound. In our tests in GaN, this method's emission peaks were 0.15 to 0.9 eV too low.", "With the Fermi level at the valence-band top, the formation energy is 8.19 eV at a charge of −2. By these runs that charge is never stable, and in a larger cell the defect may not keep it.", "The level (+1/0) lies inside r²SCAN's own valence band, and would leave the gap if it moved with that edge to HSE06's. Each charge's spin was chosen at a k-point that splits degenerate levels, and in PBEsol unless another came close there, so a higher one may be the true one. Only its likeliest places were calculated, so a lower one may have been missed. Only the nearest neighbours are listed, so longer bonds may be left out.", "The remaining notes are on the crystal's structure and ground state.", "At its size, the gap in r²SCAN+rVV10 is typically 20 to 40% too narrow, by our tests, and can be under half the real one."], "on_the_method": {"known_error": "This sort of defect wasn't checked systematically, but donors' levels deeper than 0.1 eV were 0.4 eV from measured ones on average, and anion vacancies' 0.6 eV; formation energies were 0.5 eV off for Schottky and Frenkel pairs, nearly all in halides, and a like calculation of neutral oxygen vacancies was 0.8 eV off."}}, "run_times": {"this_property": ["Our DFT code, r²SCAN single point, 2 runs (14 atoms): 6 s (3×3×3 k-mesh) and 10 s (5×5×5 k-mesh) on 4 vCPUs (AMD EPYC).", "Our DFT code, r²SCAN single point with band energies, 2 runs (14 atoms, 4×4×4 k-mesh): 10 s (bands at 2 k-points) and 20 s (bands at 32 k-points) on 4 vCPUs (AMD EPYC).", "Our DFT code, HSE06 single point (14 atoms, 4×4×4 k-mesh): 33 s on 16 vCPUs (AMD EPYC 9R45).", "Our DFT code, r²SCAN single point with band energies (14 atoms, 4×4×4 k-mesh, bands at 4 k-points): 5 s on 4 vCPUs (AMD EPYC 9R45).", "Our DFT code, r²SCAN DFPT Γ-point phonons, permittivity and Born charges with their ground state (14 atoms, 4×4×4 k-mesh, 6×6×6 k-mesh for the density and further k-points of its own for the field's response): 2.4 min on 4 vCPUs (Intel Xeon 6975P-C).", "pydefect, finite-size charge corrections, 15 runs: 1 to 3 s each on 4 vCPUs, summing to 32 s.", "Its runs, timed or not, include those on the perfect crystal, and any on an element, but not those behind its hull of competing phases."]}}